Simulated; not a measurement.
{"formula": "Ca2Pd3Ge", "space_group": "R-3m", "property": "Seebeck coefficient against doping and temperature", "of": {"carriers": "electrons"}, "method": {"name": "Boltzmann equation at a constant relaxation time, on HSE06's bands with spin–orbit coupling, as our own script fitted them to its levels and r²SCAN's", "program": "The DFT code and BoltzTraP2 26.3.1", "known_error": "In our tests on five undoped semimetals at 300 K, it had the wrong sign in two, and missed the measured coefficients by 8 to 79 μV/K, while it gave another, Fe₂VAl, a false gap of about 1 eV. In later tests with the DFT code on ScAs and WSi₂, whose bands overlap by over 1 eV, it had the right signs, and missed their small coefficients by up to 7 μV/K. Our only test on a doped crystal whose bands overlap by over 0.1 eV in r²SCAN was Cu₃SbSe₄, which is really a semiconductor, and there it missed measured coefficients by up to 370 μV/K."}, "notes": ["Each mass is that of one parabolic band with as many electrons and the same conductivity or Seebeck coefficient. Those are of the electrons alone, and count the undoped crystal's own among them.", "The values without an axis are for grains of all orientations side by side.", "While one sign of carrier conducts, the coefficient depends on how the relaxation time changes with energy, and not on its length. The second set of values has scattering in proportion to the density of states, which in doped crystals missed measurements by more, nearly always falling short, and sometimes had the wrong sign. Among undoped semimetals it had the measured sign in CoSi, NbP, NbAs, TaAs and ScAs, but on r²SCAN's bands not in Fe₂VAl.", "Doping only moves the Fermi level in the static crystal's bands, which is crude at 10²¹ per cm³. Phonon drag and polarons are left out, and whether the crystal can be so doped or so heated isn't calculated."], "caution": "Some of these results are doubtful; see the notes after them.", "values": {"seebeck_coefficient_microvolt_per_K": null}, "structure": {"cell": {"a": 5.614, "c": 12.318}, "sites": [["Ca", "6c", 0, 0, 0.3716], ["Pd", "9d", 0.5, 0, 0.5], ["Ge", "3a", 0, 0, 0]], "relaxed_in": "r²SCAN", "starting_structure": "a calculated one from the Materials Project"}, "ground_state": {"method": "r²SCAN", "program": "dft", "energy_above_hull_meV_per_atom": 0, "magnetic_order": "none"}, "notes_on_the_results": {"notes": ["The interpolation misses further points by about 13 meV, which is more than our check allows. So the figures are only a guide, and aren't counted as this crystal's values.", "The bands are r²SCAN's, corrected by a fit to HSE06's own levels at 56 k-points. Near the edges the fit misses a point that is left out of it by about 18 meV, on average.", "The bands have an overlap of 1.36 eV, against an overlap of 1.32 eV in r²SCAN with spin–orbit coupling. A narrow gap or an overlap can change much with the method, and these results with it.", "Within 0.3 eV of their bottom, the conduction bands have minima at a point near k = (0.1, 0.45, 1) (6 valleys). Here k is in the reciprocal axes of the conventional cell. Valleys with a barrier of under 15 meV between them count as one.", "BoltzTraP2 interpolated the bands from 807 k-points that symmetry leaves distinct, and misses further points in and around the overlap by about 13 meV.", "If the real crystal has a gap, even HSE06 may leave it too narrow or closed, since the structure was relaxed without one, which can move the bonds that set it.", "The undoped crystal's own electrons and holes change the coefficient by 10 μV/K or more up to 10²¹ per cm³ at 300 K, up to 10²¹ at 600 K and up to 10²¹ at 900 K, and the second set's often at heavier doping and lower temperature too. Those values hang on the overlap, and on giving electrons and holes the same relaxation time.", "The undoped values hang on the overlap, and the coefficient above all on the assumption that electrons and holes have the same relaxation time. At 300, 600 and 900 K the two sets disagree even in its sign, so the bands alone don't settle it.", "The highest power factor is sought among the dopings of 10¹⁷ to 10²¹ per cm³ that give the coefficient the carriers' own sign, and leave the Fermi level within 0.5 eV of the overlap. At 300, 600 and 900 K it is still rising at one of those limits. At 300, 600 and 900 K its coefficient is under 100 μV/K in size, so the carriers' own conduction of heat would leave a poor thermoelectric."]}, "run_times": {"this_property": ["r²SCAN+SOC single point with band energies, 11 runs (6 atoms, 8×8×8 k-mesh): from 9 s (bands at 10 k-points) to 29 s (bands at 130 k-points) on 16 vCPUs (AMD EPYC), summing to 3.4 min.", "Gaussian-process model of a hybrid's correction to the bands, 4 runs: 1 to 2 s each on 4 vCPUs (Intel Xeon), summing to 5 s.", "HSE06+SOC single point with band energies, 3 runs (6 atoms, 50 k-points, light settings): from 3.2 min (bands at 14 k-points) to 4.8 min (bands at 18 k-points) on 16 vCPUs (AMD EPYC), summing to 12 min.", "BoltzTraP2, band interpolation and Boltzmann transport (6 atoms, 8 bands, 807 irreducible k-points): 41 s on 4 vCPUs (Intel Xeon).", "BoltzTraP2, band interpolation and search for valleys (6 atoms, 8 bands, 807 irreducible k-points): 29 s on 4 vCPUs (Intel Xeon).", "Together these used 4.2 vCPU-hours."]}}